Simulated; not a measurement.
{"formula": "GaF3", "space_group": "R-3c", "property": "relaxed structure and ground state", "method": {"name": "revPBE", "program": "dft", "in_general": "The crystal is relaxed with density functional theory in a plane-wave PAW code, using revPBE, a GGA functional, with spin. DFT starts from a learned potential's guess (PET-MAD or PET-OMat) where that lies near the starting structure, and from the starting structure too where the guess goes far. A few collinear magnetic orders are tried wherever a moment survives, and the relaxation keeps the starting symmetry unless such an order lowers it. All this is at 0 K, for perfectly ordered crystals, without zero-point energy, spin–orbit coupling, a Hubbard U or long-range dispersion forces."}, "values": {"volume_Å3_per_atom": 13.18, "density_g_per_cm3": 3.99, "formation_energy_eV_per_atom": -2.468, "band_gap_eV": 4.44, "least_direct_gap_eV": 4.44, "magnetic_order": "none"}, "structure": {"cell": {"a": 5.23, "c": 13.354}, "sites": [["Ga", "6b", 0, 0, 0], ["F", "18e", 0.4094, 0, 0.25]], "relaxed_in": "revPBE", "starting_structure": "a measured one from the Crystallography Open Database", "before_relaxation": {"space_group": "R-3c", "cell": {"a": 5.012, "c": 12.99}, "sites": [["Ga", "6b", 0, 0, 0], ["F", "18e", 0.3924, 0, 0.25]]}}, "measured": ["Measured at an unlisted temperature: a = 5.012 Å and c = 12.990 Å (Zeitschrift für Kristallographie - New Crystal Structures 216, 18, 2001; COD 8100893). The relaxed volume is 11.9% larger. In the measured cell, the relaxed fractional coordinates put every atom within 0.09 Å of its measured place."], "notes_on_the_results": {"notes": ["Relaxed GaF₃: space group R-3c, 8 atoms in the primitive cell, 13.18 Å³ per atom, 3.99 g/cm³", "Neighbours: Ga has 6 F at 1.93 Å [GaF₆ octahedron]. F has 2 Ga at 1.93 Å (152° apart). The shortest Ga–Ga distance is 3.75 Å.", "Formation energy: −2.468 eV per atom, from α-Ga (space group Cmce) and F₂ molecules.", "Magnetism: no moments survive from a start with parallel spins.", "Band gap (revPBE): 4.44 eV, direct, at Γ."]}, "run_times": {"this_calculation": ["revPBE single point, 2 runs (8 atoms): 4 s (7×7×7 k-mesh) and 5 s (100 k-points, spin-polarised) on 4 vCPUs.", "revPBE relaxation, 2 runs (8 atoms): 4 s (108 k-points, 2 steps) and 18 s (100 k-points, 9 steps) on 4 vCPUs.", "revPBE single point with band energies, 2 runs (8 atoms, 108 k-points): 3 s (bands at 3 k-points) and 7 s (bands at 65 k-points) on 4 vCPUs (Intel Xeon).", "Together these used 2.7 vCPU-minutes."]}}